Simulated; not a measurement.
{"material": "amorphous SiO₂/largely crystalline HfO₂ with an oxide layer of Ce", "family": "dipole layers between amorphous silica and largely crystalline hafnia", "design": {"dopant": "Ce", "codopant": null, "share": 50}, "added_cations_1e14_per_cm2": {"Ce": 7.26}, "method": "Learned potentials made this structure. NEP89 quenched the two films, and PET-MAD relaxed them, and then, with every mass set to 25 u, melted the middle of the stack at 5000 K, held it at 3200 K for 4.5 ps, cooled it to 1400 K in 9 ps and then to 100 K, and relaxed it. r²SCAN at 500 eV (PAW, Γ point, dipole correction) then relaxed it for up to 12 steps, towards 0.12 eV/Å. Atoms tagged 0 stayed where the potentials put them, and those tagged 2 moved as one body. The undoped stacks' and crystalline oxides' values were calculated beforehand in the DFT code, with the same PAW files. A threshold shift is the vacuum step of a blank, which is the same stack with a layer of HfO₂, less this stack's.", "check_against_measurements": "This method missed its check: for six elements, differences between mean shifts were 0.32 V off, where 0.25 was allowed and predicting no change gives 0.44. That supports a large change's direction, and not its size. The other quantities are unchecked. No measured shift was compared for Ce.", "limits": "There is no silicon channel, gate metal or fixed charge, and the layer was put at the interface by hand. The potentials have no explicit long-range electrostatics. PET-MAD's energies favour large dipoles more than r²SCAN's do, so it probably exaggerates differences between layers. The slab's free faces can set its gap. The melt's height is fixed by an assumed volume for each oxide, which the added thickness mostly repeats.", "note": "This is one small glass. Its step scatters from glass to glass by 0.6 to 1.2 V, depending on the layer, so only the mean of many is a prediction. A state's shares are as the DFT code divides it among the atoms, and another division would give other shares.", "zero_of_the_shifts": "The blank only adds HfO₂ to HfO₂, which should shift nothing, yet its vacuum step lies 0.26 ± 0.05 V from that of the stack with no layer, for an unknown cause. So the zero of these shifts is unsure by about that much, and those from the blank were mostly more negative than the measured ones.", "threshold_shift_of_all_cells_V": {"mean": -0.481, "standard_error": 0.057, "cells": 124, "mean_from_the_stack_with_no_layer": -0.22}, "r2SCAN": {"vacuum_step_hafnia_less_silica_eV": -2.002, "slab_gap_eV": 1.597, "highest_filled_state_shares": {"O": 0.94, "Si": 0.02, "Hf": 0.02, "Ce": 0.03}, "lowest_empty_state_shares": {"O": 0.04, "Si": 0.0, "Hf": 0.0, "Ce": 0.96}, "threshold_shift_V": 0.342, "largest_force_left_eV_per_angstrom": 0.069, "dopants": {"Ce": {"effective_coordination_number": 5.07, "oxygen_bond_angstrom": 2.252, "share_of_its_oxygens_on_Si": 0.34, "share_of_its_oxygens_on_Hf": 0.48}}, "Si_O_Si_bridges": 41, "oxygens_on_one_Si": 14, "O_O_bonds": 0}, "structure_from_the_learned_potentials": {"cell_angstrom": [10.5, 10.5, 29.0], "elements": "O O O O O O Si O O O O Si O Si O O O O O O Si Si O O O Si O O Si Si O O Si O O O Si Si O O O Si O Si O Si O O O O O Si Si Si O O Si Si O Si O Si O Si O O O Si O O O Si O Hf Hf O O Hf O Hf Hf O O Hf O O Hf O O O O O Hf Hf Hf O O O O O O Hf O Hf O O O Hf O Hf O Hf Hf Hf O O Hf O O O O O O Hf O O O O O O O O Hf O O O Hf Hf O O Hf Hf O O O O O Ce O O O Ce Ce Ce Ce Ce Ce Ce O O O O O O O O O O", "tags": "011100101001001010101011100101000010110010110100011001110010010011011101122211221122222221111111222122221222111221111121211112221121122121222111111111111111111111111111", "positions_angstrom": [[5.513, 0.102, 5.317], [9.852, 0.59, 9.643], [10.274, 6.387, 11.881], [6.03, 6.843, 10.15], [1.048, 9.253, 6.08], [4.401, 6.578, 8.205], [4.347, 3.473, 9.438], [0.268, 1.223, 5.275], [6.44, 1.824, 12.103], [9.171, 1.807, 7.262], [7.974, 6.078, 5.147], [10.218, 10.327, 16.968], [6.774, 4.021, 6.126], [9.333, 6.546, 7.889], [4.629, 0.006, 11.859], [2.059, 8.61, 8.394], [9.822, 8.94, 11.061], [5.366, 3.629, 8.207], [9.303, 6.805, 9.497], [2.837, 3.448, 8.767], [5.085, 7.693, 9.154], [8.251, 4.642, 5.926], [4.542, 4.694, 10.476], [8.004, 7.303, 11.973], [6.738, 4.878, 12.0], [6.03, 10.327, 8.331], [4.247, 4.987, 6.163], [6.362, 0.254, 9.845], [10.263, 1.562, 8.414], [2.413, 8.634, 9.961], [8.074, 7.434, 7.334], [4.642, 2.486, 5.908], [9.298, 1.867, 5.641], [9.106, 3.44, 5.204], [0.16, 0.824, 12.16], [2.879, 0.58, 5.816], [5.511, 1.035, 11.024], [1.317, 6.033, 11.454], [4.71, 0.629, 7.79], [7.489, 8.835, 5.22], [2.506, 1.028, 13.369], [4.408, 0.924, 6.2], [1.859, 7.346, 10.724], [1.411, 1.852, 12.537], [7.22, 0.104, 7.277], [4.267, 7.37, 13.599], [5.75, 8.758, 8.093], [9.016, 5.047, 7.315], [2.831, 7.26, 6.259], [1.874, 2.504, 11.114], [1.69, 9.956, 10.566], [1.318, 0.357, 6.196], [1.547, 7.996, 6.986], [1.567, 3.434, 9.812], [2.088, 5.527, 12.765], [1.265, 4.922, 10.3], [7.268, 7.373, 5.901], [4.265, 6.544, 6.583], [4.6, 2.116, 10.246], [5.257, 3.793, 6.594], [1.049, 0.831, 7.733], [5.572, 5.698, 11.244], [5.643, 7.14, 5.94], [7.098, 10.354, 5.665], [5.146, 0.748, 14.761], [4.023, 8.562, 10.027], [0.276, 7.023, 7.269], [0.118, 10.326, 10.861], [4.715, 6.433, 12.387], [0.241, 2.969, 9.028], [8.124, 0.929, 5.003], [9.287, 7.414, 11.021], [0.399, 2.494, 19.394], [0.329, 1.925, 23.566], [0.33, 7.18, 23.564], [5.582, 3.078, 23.988], [2.976, 8.281, 13.254], [5.757, 3.397, 18.722], [9.084, 8.33, 23.989], [9.081, 9.765, 22.46], [0.299, 0.477, 19.716], [0.323, 4.981, 18.298], [2.075, 8.328, 23.99], [7.329, 7.182, 23.569], [7.329, 0.676, 21.98], [3.829, 0.676, 21.977], [2.08, 4.514, 22.467], [5.58, 8.33, 23.997], [9.08, 5.888, 23.938], [5.653, 4.716, 20.332], [5.621, 9.871, 20.327], [8.36, 3.503, 13.688], [3.836, 10.05, 13.596], [5.62, 8.613, 18.553], [7.294, 0.564, 19.737], [9.064, 10.163, 20.364], [7.333, 3.402, 22.173], [3.83, 5.927, 21.982], [0.333, 5.919, 21.985], [1.942, 3.439, 16.506], [0.331, 3.393, 22.175], [3.829, 7.178, 23.569], [5.577, 0.638, 23.934], [2.079, 9.763, 22.459], [5.406, 1.825, 19.882], [0.33, 8.643, 22.166], [2.082, 5.886, 23.939], [5.581, 4.519, 22.463], [6.462, 4.818, 14.897], [3.834, 0.566, 19.851], [5.586, 7.213, 20.078], [5.579, 9.766, 22.465], [9.084, 4.516, 22.466], [7.408, 6.124, 19.754], [9.055, 4.727, 20.323], [9.25, 7.126, 19.38], [2.011, 3.64, 18.534], [1.243, 7.257, 16.544], [2.078, 3.075, 23.995], [2.891, 1.84, 18.599], [3.83, 3.401, 22.178], [9.2, 3.462, 16.676], [2.081, 7.229, 19.584], [3.832, 6.125, 19.771], [5.592, 8.557, 16.444], [9.079, 0.635, 23.933], [3.831, 8.65, 22.18], [0.329, 0.669, 21.981], [0.338, 0.752, 15.804], [7.657, 2.426, 19.217], [7.329, 5.928, 21.985], [9.298, 9.123, 16.389], [2.597, 8.59, 17.217], [9.08, 3.078, 23.992], [5.578, 5.888, 23.937], [6.89, 10.152, 18.034], [7.33, 1.932, 23.562], [0.407, 6.213, 19.919], [7.329, 8.65, 22.178], [2.078, 0.633, 23.931], [3.829, 1.928, 23.563], [9.228, 3.478, 18.622], [2.042, 10.202, 20.386], [3.007, 9.832, 15.738], [3.909, 4.536, 18.436], [5.229, 2.54, 16.967], [10.087, 5.621, 14.932], [5.917, 6.275, 16.268], [7.817, 1.106, 14.96], [3.991, 6.422, 14.928], [0.946, 9.761, 17.972], [8.214, 5.719, 13.458], [6.254, 2.73, 13.969], [3.524, 1.668, 16.118], [9.698, 6.815, 16.591], [9.706, 2.422, 14.973], [2.242, 4.766, 14.694], [6.992, 9.714, 15.508], [7.754, 7.125, 15.257], [9.488, 0.784, 18.077], [7.295, 4.729, 18.227], [4.091, 7.202, 17.927], [5.389, 8.539, 13.911], [0.899, 3.024, 13.556], [3.823, 3.326, 14.587], [7.058, 7.216, 18.02], [3.906, 9.792, 18.336], [2.104, 4.724, 20.329]]}, "structure_after_r2SCAN": {"cell_angstrom": [10.5, 10.5, 29.0], "elements": "O O O O O O Si O O O O Si O Si O O O O O O Si Si O O O Si O O Si Si O O Si O O O Si Si O O O Si O Si O Si O O O O O Si Si Si O O Si Si O Si O Si O Si O O O Si O O O Si O Hf Hf O O Hf O Hf Hf O O Hf O O Hf O O O O O Hf Hf Hf O O O O O O Hf O Hf O O O Hf O Hf O Hf Hf Hf O O Hf O O O O O O Hf O O O O O O O O Hf O O O Hf Hf O O Hf Hf O O O O O Ce O O O Ce Ce Ce Ce Ce Ce Ce O O O O O O O O O O", "tags": "011100101001001010101011100101000010110010110100011001110010010011011101122211221122222221111111222122221222111221111121211112221121122121222111111111111111111111111111", "positions_angstrom": [[5.513, 0.102, 5.317], [9.85, 0.588, 9.641], [10.25, 6.406, 11.844], [6.049, 6.835, 10.112], [1.048, 9.253, 6.08], [4.401, 6.578, 8.205], [4.34, 3.479, 9.422], [0.268, 1.223, 5.275], [6.463, 1.796, 12.094], [9.171, 1.807, 7.262], [7.974, 6.078, 5.147], [10.207, 10.439, 16.673], [6.774, 4.021, 6.126], [9.333, 6.546, 7.889], [4.587, 0.037, 11.808], [2.059, 8.61, 8.394], [9.835, 8.974, 11.094], [5.366, 3.629, 8.207], [9.306, 6.836, 9.488], [2.837, 3.448, 8.767], [5.086, 7.695, 9.139], [8.251, 4.642, 5.926], [4.49, 4.717, 10.449], [7.983, 7.331, 11.912], [6.727, 4.839, 11.901], [6.03, 10.327, 8.331], [4.247, 4.987, 6.163], [6.372, 0.25, 9.844], [10.263, 1.562, 8.414], [2.424, 8.657, 9.946], [8.074, 7.434, 7.334], [4.642, 2.486, 5.908], [9.298, 1.867, 5.641], [9.106, 3.44, 5.204], [0.193, 0.852, 12.145], [2.879, 0.58, 5.816], [5.518, 1.041, 10.998], [1.285, 6.056, 11.371], [4.71, 0.629, 7.79], [7.489, 8.835, 5.22], [2.527, 1.154, 13.382], [4.408, 0.924, 6.2], [1.822, 7.38, 10.688], [1.391, 1.926, 12.528], [7.22, 0.104, 7.277], [4.237, 7.403, 13.485], [5.75, 8.758, 8.093], [9.016, 5.047, 7.315], [2.831, 7.26, 6.259], [1.88, 2.572, 11.118], [1.709, 9.982, 10.556], [1.318, 0.357, 6.196], [1.547, 7.996, 6.986], [1.559, 3.454, 9.787], [2.091, 5.549, 12.658], [1.218, 4.955, 10.22], [7.268, 7.373, 5.901], [4.265, 6.544, 6.583], [4.618, 2.144, 10.252], [5.257, 3.793, 6.594], [1.049, 0.831, 7.733], [5.563, 5.691, 11.178], [5.643, 7.14, 5.94], [7.098, 10.354, 5.665], [5.095, 0.816, 14.65], [4.031, 8.549, 10.036], [0.276, 7.023, 7.269], [0.141, 10.351, 10.851], [4.736, 6.418, 12.345], [0.232, 2.966, 9.031], [8.124, 0.929, 5.003], [9.287, 7.462, 10.988], [0.208, 2.707, 19.215], [0.168, 2.154, 23.347], [0.169, 7.409, 23.345], [5.421, 3.308, 23.769], [2.944, 8.3, 13.118], [5.571, 3.562, 18.47], [8.922, 8.559, 23.77], [8.92, 9.994, 22.242], [0.148, 0.676, 19.439], [0.208, 5.19, 18.116], [1.914, 8.557, 23.772], [7.168, 7.411, 23.35], [7.168, 0.905, 21.761], [3.668, 0.905, 21.759], [1.919, 4.743, 22.249], [5.419, 8.558, 23.778], [8.919, 6.117, 23.719], [5.458, 4.914, 20.106], [5.463, 10.076, 20.122], [8.351, 3.537, 13.607], [3.781, 10.068, 13.523], [5.51, 8.804, 18.376], [7.09, 0.806, 19.575], [8.909, 10.436, 20.103], [7.172, 3.631, 21.954], [3.669, 6.156, 21.764], [0.172, 6.148, 21.766], [1.636, 3.53, 16.342], [0.17, 3.622, 21.956], [3.668, 7.407, 23.35], [5.416, 0.867, 23.716], [1.918, 9.992, 22.24], [5.239, 2.023, 19.673], [0.169, 8.872, 21.947], [1.922, 6.115, 23.72], [5.42, 4.748, 22.244], [6.368, 4.914, 14.706], [3.662, 0.74, 19.634], [5.452, 7.418, 19.902], [5.418, 9.996, 22.246], [8.922, 4.746, 22.248], [7.247, 6.325, 19.547], [8.862, 4.937, 20.104], [9.156, 7.298, 19.128], [1.84, 3.802, 18.346], [1.24, 7.284, 16.302], [1.917, 3.304, 23.777], [2.688, 1.988, 18.389], [3.669, 3.63, 21.959], [9.004, 3.876, 16.522], [1.971, 7.442, 19.277], [3.727, 6.279, 19.556], [5.515, 8.724, 16.282], [8.918, 0.864, 23.714], [3.67, 8.879, 21.961], [0.168, 0.898, 21.762], [0.375, 0.801, 15.484], [7.503, 2.605, 18.91], [7.168, 6.157, 21.766], [9.227, 9.257, 16.144], [2.503, 8.665, 17.076], [8.919, 3.306, 23.774], [5.417, 6.116, 23.718], [6.788, 10.356, 17.859], [7.169, 2.161, 23.343], [0.312, 6.442, 19.715], [7.168, 8.879, 21.959], [1.917, 0.862, 23.712], [3.668, 2.157, 23.345], [9.07, 3.716, 18.452], [1.87, 10.408, 20.166], [2.925, 9.902, 15.588], [3.727, 4.687, 18.198], [5.081, 2.66, 16.758], [10.195, 5.648, 14.753], [5.877, 6.42, 16.104], [7.738, 1.347, 14.984], [3.92, 6.51, 14.843], [0.834, 9.831, 17.742], [8.222, 5.709, 13.319], [6.212, 2.84, 13.887], [3.294, 1.808, 15.854], [9.657, 6.931, 16.406], [9.701, 2.608, 15.011], [2.045, 5.016, 14.652], [6.9, 9.97, 15.441], [7.822, 7.069, 15.176], [9.516, 1.026, 17.681], [7.03, 4.969, 18.0], [4.038, 7.331, 17.734], [5.356, 8.558, 13.811], [0.821, 3.091, 13.522], [3.644, 3.466, 14.548], [6.973, 7.45, 17.855], [3.767, 9.927, 18.162], [1.961, 4.946, 20.116]]}, "run_times": ["melt and quench of 2 cells with the learned potential PET-MAD, 64 runs (168 atoms): 2,114 to 5,692 s each on 4 vCPUs (AMD EPYC, Intel Xeon).", "r²SCAN relaxation, 128 runs (168 atoms): 595 to 18,327 s each on 16 vCPUs (AMD EPYC, Intel Xeon).", "HSE06 single point, 4 runs (168 atoms): 548 to 1,435 s each on 16 vCPUs (AMD EPYC, Intel Xeon)."]}